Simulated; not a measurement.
{"formula": "VCuAl2", "space_group": "P4/mmm", "property": "magnetic moments under pressure", "method": {"name": "r²SCAN, from cells of slightly less and more volume with the shape and atoms relaxed, at 0 K", "program": "dft", "known_error": "In our tests of r²SCAN on three strongly magnetic metals, the net moment's fall with pressure was within 12% of the measured one in two of them, but three times too small in YFe₂, and in 29 crystals whose d ln m/d ln V was 1 or more, another meta-GGA found no magnetic order in half, and typically differed by a factor of two in the rest."}, "notes": ["The remaining notes are on the crystal's structure and ground state.", "r²SCAN can give a metal moments that are too large, or that the real one lacks, and can choose the wrong order."], "values": {"log_moment_slope_with_log_volume": 3.06, "hydrostatic_bulk_modulus_GPa": 125}, "structure": {"cell": {"a": 3.95, "c": 3.492}, "sites": [["V", "1a", 0, 0, 0], ["Cu", "1c", 0.5, 0.5, 0], ["Al", "2e", 0, 0.5, 0.5]], "relaxed_in": "r²SCAN", "starting_structure": "a calculated one from the Alexandria database"}, "ground_state": {"method": "r²SCAN", "program": "dft", "energy_above_hull_meV_per_atom": 0, "magnetic_order": "antiferromagnetic"}, "notes_on_the_results": {"notes": ["With 2% less and more volume (steps of 0.02 in ln V), and the shape and atoms relaxed, in the same magnetic order, the pressure changes by +2.56 and −2.42 GPa, which is a bulk modulus of 125 GPa. Each 1% of volume changes a by 0.44% and c by 0.12%.", "The integral of the spin density's size, which is 0.48 μB per atom, changes by −6.74% when squeezed and by +5.49% when stretched, so d ln m/d ln V is 3.06."]}, "run_times": {"this_property": ["r²SCAN relaxation in a fixed cell, 7 runs (8 atoms, 784 k-points, spin-polarised, 1 step): 8 to 9 s each on 16 vCPUs (AMD EPYC), summing to 59 s."]}}